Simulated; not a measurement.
{"conductor": "Rh (fcc)", "boundary": "Σ3 (112)[1-10] symmetric tilt boundary", "disorientation_deg": 60.0, "guest": "Ag", "series": ["The resistance that guests add to the Σ3 (112)[1-10] symmetric tilt boundary of Rh (fcc)", "The resistance that Ag adds to conductors' grain boundaries"], "method": "Landauer transmission at zero bias between two semi-infinite perfect crystals, from plane-wave PAW DFT in our DFT code, in r²SCAN, PBEsol and LAK (the meta-GGA of Lebeda, Aschebrock and Kümmel), all on one structure. The junction's potential comes from a slab of 62 atoms, with about 15 Å or more of each crystal, k-points that span 38 Å or more, a Gaussian smearing of 0.1 eV and no search for lower electronic states. Each crystal's potential comes from a bulk run of its own. The plane waves fade out smoothly around 450 eV in r²SCAN, 360 eV in PBEsol and 570 eV in LAK. The conductance per area, G, is averaged over the electrons' energies at 300 K, with the atoms at rest, and is summed over 927 inequivalent k-points in r²SCAN, which the program refined. With G₁ and G₂ the perfect crystals' ballistic conductances, the specific resistance is 1/G − (1/G₁ + 1/G₂)/2, a formula that takes the arriving electrons' directions to be randomised. 1 fΩ m² is 10⁻¹⁵ Ω m². Those sizes and methods are of the cell with 5.65 guests per nm². The clean boundary has the same cutoffs, in its own repeat.", "structure_found_by": "The clean boundary is flat, ordered and at 0 K. 2,551 trials on interatomic potentials, ranked by the learned potential PET-MAD, proposed its forms. r²SCAN relaxed the best in a periodic bicrystal, whose boundaries are about 13 Å apart, and this is the lowest that ended soundly, or the simplest that ties with it. It was then set between two perfect crystals at r²SCAN's lattice, which were held at the offset of that bicrystal's grains, and r²SCAN relaxed the 19 Å between them again, in a slab with about 7 Å or more of each. At 1.41 guests per nm², a learned potential proposed the guest's sites, r²SCAN relaxed 5 of them, and the lowest sound one was taken. Each denser cell starts from that site in a smaller repeat, with no new search, so it needn't be the lowest form at its coverage, and whether it would form wasn't calculated. Every cell was relaxed as a bicrystal with guests at one of its two boundaries, whose grains could part and slide, and then between perfect crystals as the clean one was. The guests are an ordered array, and not a random one. The dilute guest had no moment over 0.1 μB, so no cell has spin.", "tests": "On 15 ordered grain boundaries in 11 conductors, 25 Å of each crystal in the slab changed the resistance by at most 0.5%. Relaxing a region about 10 Å thicker around each of those boundaries changed its resistance by at most 2%. As a second code, SIESTA with TBtrans repeated 200 of our smaller ordered boundaries in PBEsol, on the same structures and by the same formula. Of those, 95 had a guest, and 183 were drawn at random. It gave no result on 2 more. Our DFT code's whole resistance differed from SIESTA's by a median 1.3%, and by at most 20%. In seven null tests, in which the guest was the host's own atom in a shaken supercell, the resistance came within 1.5% of the clean boundary's, and our margin for a real change is twice that. Without the refined run, what the guests add in the main method moved by a median 0.2% of the clean boundary's resistance, and by at most 3%, in 51 cells of 19 cases. A null test at copper's coherent twin was then 3.6% off, so without that run the margin is 7% at a boundary that reflects under a tenth.", "lab_check": "We found no usable measurement of what a known amount of an impurity adds to a boundary's resistance. On elemental metals' clean boundaries this method missed its lab check, as in earlier studies, since real polycrystals resisted up to several times as much.", "the_dilute_site": {"about": "In r²SCAN, PBEsol and RPBE, on r²SCAN's structures, scaled to each method's lattice, at a fixed length and at 0 K. A negative energy favours the boundary over the guest's lowest site in the bulk. In 20 tests, twice the area moved such an energy by about 0.04 eV on average (3 to 6% of the mean size), and by 0.2 eV at most. The lab check above isn't of these energies.", "sort": "in place of Rh", "distance_from_the_boundary's_plane_A": 1.86, "segregation_energy_eV": {"r²SCAN": -0.38, "PBEsol": -0.37, "RPBE": -0.36}}, "by_coverage": [{"guests_per_nm2": 1.41, "guests'_spacing_along_their_rows_and_between_those_A": [8.5, 8.3], "doubts": ["Some of these results are doubtful; see the notes after them."], "results": {"r²SCAN": {"specific_resistance_fOhm_m2": 0.389, "conductance_per_fOhm_m2": 1.217, "perfect_crystal's_ballistic_conductance_per_fOhm_m2": 2.31, "percent_of_channels_reflected": 47.4, "program's_estimate_of_the_k_sum's_error_in_the_conductance_percent": 0.7}, "PBEsol": {"specific_resistance_fOhm_m2": 0.404, "conductance_per_fOhm_m2": 1.191, "perfect_crystal's_ballistic_conductance_per_fOhm_m2": 2.29, "percent_of_channels_reflected": 48.1, "program's_estimate_of_the_k_sum's_error_in_the_conductance_percent": 0.7}, "LAK": {"specific_resistance_fOhm_m2": 0.372, "conductance_per_fOhm_m2": 1.249, "perfect_crystal's_ballistic_conductance_per_fOhm_m2": 2.33, "percent_of_channels_reflected": 46.5, "program's_estimate_of_the_k_sum's_error_in_the_conductance_percent": 0.8}}, "clean_boundary's_specific_resistance_fOhm_m2": {"r²SCAN": 0.368, "PBEsol": 0.385, "LAK": 0.347}, "added_resistance_fOhm_m2": {"r²SCAN": 0.022, "PBEsol": 0.018, "LAK": 0.025}, "added_as_percent_of_the_clean": {"r²SCAN": 6, "PBEsol": 5, "LAK": 7}, "agreement": "All 3 methods with a value have it raise the resistance, by 5% to 7%.", "in_r²SCAN": {"guest's_neighbours_within_1.25_times_its_shortest_bonds_A": {"Rh": [2.69, 2.72, 2.72, 2.73, 2.73, 2.74, 2.75, 2.75, 2.86, 2.86, 2.86]}, "widening_over_the_clean_boundary_A": 0.03, "grains'_slide_from_the_start_A": 0.06, "largest_change_in_a_distance_under_3.5_A_from_the_start_A": 0.03, "guest's_Bader_charge_e": 0.09}, "notes_on_the_results": {"doubts": ["In r²SCAN and PBEsol and LAK this cell or the clean one lacks the second, refined self-consistent run, so their difference is less sure."]}}, {"guests_per_nm2": 2.83, "guests'_spacing_along_their_rows_and_between_those_A": [5.4, 6.6], "doubts": ["Some of these results are doubtful; see the notes after them."], "results": {"r²SCAN": {"specific_resistance_fOhm_m2": 0.442, "conductance_per_fOhm_m2": 1.144, "perfect_crystal's_ballistic_conductance_per_fOhm_m2": 2.31, "percent_of_channels_reflected": 50.5, "program's_estimate_of_the_k_sum's_error_in_the_conductance_percent": 0.7}, "PBEsol": {"specific_resistance_fOhm_m2": 0.454, "conductance_per_fOhm_m2": 1.125, "perfect_crystal's_ballistic_conductance_per_fOhm_m2": 2.3, "percent_of_channels_reflected": 51.1, "program's_estimate_of_the_k_sum's_error_in_the_conductance_percent": 0.8}, "LAK": {"specific_resistance_fOhm_m2": 0.429, "conductance_per_fOhm_m2": 1.165, "perfect_crystal's_ballistic_conductance_per_fOhm_m2": 2.33, "percent_of_channels_reflected": 50.0, "program's_estimate_of_the_k_sum's_error_in_the_conductance_percent": 0.7}}, "clean_boundary's_specific_resistance_fOhm_m2": {"r²SCAN": 0.368, "PBEsol": 0.385, "LAK": 0.347}, "added_resistance_fOhm_m2": {"r²SCAN": 0.074, "PBEsol": 0.069, "LAK": 0.082}, "added_as_percent_of_the_clean": {"r²SCAN": 20, "PBEsol": 18, "LAK": 24}, "agreement": "All 3 methods with a value have it raise the resistance, by 18% to 24%.", "in_r²SCAN": {"guest's_neighbours_within_1.25_times_its_shortest_bonds_A": {"Rh": [2.68, 2.69, 2.69, 2.71, 2.71, 2.74, 2.74, 2.77, 2.88, 2.88, 2.89]}, "widening_over_the_clean_boundary_A": 0.06, "grains'_slide_from_the_start_A": 0.17, "largest_change_in_a_distance_under_3.5_A_from_the_start_A": 0.28, "guest's_Bader_charge_e": 0.1}, "notes_on_the_results": {"doubts": ["In r²SCAN and PBEsol and LAK this cell or the clean one lacks the second, refined self-consistent run, so their difference is less sure."]}}, {"guests_per_nm2": 5.65, "guests'_spacing_along_their_rows_and_between_those_A": [2.7, 6.6], "doubts": ["Some of these results are doubtful; see the notes after them."], "results": {"r²SCAN": {"specific_resistance_fOhm_m2": 0.543, "conductance_per_fOhm_m2": 1.026, "perfect_crystal's_ballistic_conductance_per_fOhm_m2": 2.31, "percent_of_channels_reflected": 55.7, "program's_estimate_of_the_k_sum's_error_in_the_conductance_percent": 0.7}, "PBEsol": {"specific_resistance_fOhm_m2": 0.548, "conductance_per_fOhm_m2": 1.016, "perfect_crystal's_ballistic_conductance_per_fOhm_m2": 2.3, "percent_of_channels_reflected": 55.7, "program's_estimate_of_the_k_sum's_error_in_the_conductance_percent": 0.8}, "LAK": {"specific_resistance_fOhm_m2": 0.536, "conductance_per_fOhm_m2": 1.037, "perfect_crystal's_ballistic_conductance_per_fOhm_m2": 2.33, "percent_of_channels_reflected": 55.6, "program's_estimate_of_the_k_sum's_error_in_the_conductance_percent": 0.8}}, "clean_boundary's_specific_resistance_fOhm_m2": {"r²SCAN": 0.368, "PBEsol": 0.385, "LAK": 0.347}, "added_resistance_fOhm_m2": {"r²SCAN": 0.175, "PBEsol": 0.163, "LAK": 0.189}, "added_as_percent_of_the_clean": {"r²SCAN": 48, "PBEsol": 42, "LAK": 54}, "agreement": "All 3 methods with a value have it raise the resistance, by 42% to 54%.", "in_r²SCAN": {"guest's_neighbours_within_1.25_times_its_shortest_bonds_A": {"Ag": [2.69, 2.69], "Rh": [2.69, 2.72, 2.72, 2.77, 2.77, 2.87, 2.89, 2.91, 2.91]}, "widening_over_the_clean_boundary_A": 0.13, "grains'_slide_from_the_start_A": 0.36, "largest_change_in_a_distance_under_3.5_A_from_the_start_A": 0.26, "guest's_Bader_charge_e": 0.09}, "notes_on_the_results": {"doubts": ["From its start at the searched site the grains slid by 0.4 Å, and neighbours' distances changed by up to 0.3 Å. So the boundary has changed its form, and the added resistance includes that.", "In r²SCAN and PBEsol and LAK this cell or the clean one lacks the second, refined self-consistent run, so their difference is less sure."]}}], "the_boundary": {"about": "In r²SCAN, for the clean boundary in the periodic bicrystal. A bond joins atoms within 3.24 Å. An atom is disturbed if its neighbours lie, as a root mean square, over a tenth of the shortest bond from their places in either grain.", "lattice_constants_A": [3.801, 3.801, 3.801], "energy_J_m2": 0.969, "excess_volume_A3_per_A2": 0.21, "repeat's_area_A2": 17.7, "the_boundary's_plane_is": "a glide plane", "disturbed_atoms_per_nm2": 33.9, "net_bonds_missing_per_nm2": 22.6, "shortest_distances_A": {"bicrystal": {"Rh–Rh": 2.59}, "bulk": {"Rh–Rh": 2.69}}}, "structure_at_5.65_guests_per_nm2": {"guest's_place_among_the_atoms_between_counted_from_0": 9, "repeat_in_the_plane_A": [[2.6874, 0.0, 0.0], [0.0, 6.5829, 0.0]], "lower_crystal": {"fills_the_heights_below_A": 3.199, "vectors_A": [[-2.6874, 0.0, 0.0], [0.0, -6.5829, 0.0], [1.3437, -2.1943, 0.7758]], "atoms_A": [["Rh", 0.67, 3.845, 6.69]]}, "atoms_between_A": [["Rh", 0.67, 6.034, 3.607], ["Rh", 2.013, 3.834, 4.354], ["Rh", 0.669, 1.643, 5.141], ["Rh", 2.013, 6.037, 5.925], ["Rh", 0.669, 3.836, 6.671], ["Rh", 2.013, 1.636, 7.486], ["Rh", 0.669, 6.029, 8.232], ["Rh", 2.013, 3.853, 8.977], ["Rh", 0.669, 1.673, 9.791], ["Ag", 2.013, 6.056, 10.811], ["Rh", 0.669, 3.736, 11.29], ["Rh", 2.013, 1.749, 12.246], ["Rh", 2.013, 4.594, 13.302], ["Rh", 0.669, 0.206, 13.963], ["Rh", 2.013, 2.402, 14.788], ["Rh", 0.669, 4.591, 15.579], ["Rh", 2.013, 0.209, 16.323], ["Rh", 0.669, 2.393, 17.108], ["Rh", 2.013, 4.588, 17.899], ["Rh", 0.669, 0.193, 18.649], ["Rh", 2.013, 2.388, 19.428], ["Rh", 0.669, 4.582, 20.217], ["Rh", 2.013, 0.192, 20.985], ["Rh", 0.669, 2.384, 21.755]], "upper_crystal": {"fills_the_heights_above_A": 22.151, "vectors_A": [[2.6874, 0.0, 0.0], [0.0, 6.5829, 0.0], [-1.3437, 2.1943, 0.7758]], "atoms_A": [["Rh", 2.013, 2.387, 19.435]]}}, "run_times": ["r²SCAN relaxation between two leads, in our DFT code, 2 runs (42 atoms): 49 to 134 s each on 16 vCPUs (AMD EPYC, Intel Xeon 6975P-C).", "r²SCAN relaxation of a bicrystal and its third vector, in our DFT code, 2 runs (128 atoms): 56 to 204 s each on 32 vCPUs (AMD EPYC, Intel Xeon).", "r²SCAN relaxation between two leads, in our DFT code, 2 runs (84 to 168 atoms): 108 to 210 s each on 32 vCPUs (AMD EPYC).", "r²SCAN transmission in our DFT code, 2 runs (124 to 248 atoms): 2,291 to 4,772 s each on 32 vCPUs (AMD EPYC, Intel Xeon).", "PBEsol transmission in our DFT code, 2 runs (124 to 248 atoms): 1,353 to 3,299 s each on 32 vCPUs (AMD EPYC, Intel Xeon).", "LAK transmission in our DFT code, 2 runs (124 to 248 atoms): 1,752 to 8,882 s each on 32 vCPUs (AMD EPYC).", "r²SCAN transmission in our DFT code, 2 runs (62 atoms): 545 to 2,779 s each on 16 vCPUs (Intel Xeon, Intel Xeon 6975P-C).", "PBEsol transmission in our DFT code, 2 runs (62 atoms): 543 to 1,055 s each on 16 vCPUs (Intel Xeon 6975P-C).", "LAK transmission in our DFT code, 2 runs (62 atoms): 691 to 2,137 s each on 16 vCPUs (Intel Xeon, Intel Xeon 6975P-C).", "r²SCAN relaxation of a bicrystal and its third vector, in our DFT code, 4 runs (32 to 64 atoms): 22 to 243 s each on 16 vCPUs (AMD EPYC, Intel Xeon, Intel Xeon 6975P-C)."]}